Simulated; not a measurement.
{"formula": "Tl2ScIO8", "space_group": "Cmmm", "property": "refractive index and optical absorption", "method": {"name": "r²SCAN by independent particles, moved to HSE06's gap, without excitons, local fields, phonons or spin–orbit coupling", "program": "dft", "known_error": "In our tests on 54 crystals with direct gaps over 1.2 eV, it missed the refractive index measured below the gap by 3% on average, while Abbe numbers were about a quarter too high, and absorption near the edge was often only half the measured."}, "notes": ["The onsets share the error of HSE06's gap. In our tests on 150 semiconductors to which it gave 1 to 4 eV, HSE06 missed the measured gap by 0.3 eV on average, and was up to about 1 eV too narrow in ionic ones.", "In our tests on five halides of Tl or Pb, HSE06's gap with the coupling was 0.4 to 1.0 eV narrower than the measured one."], "caution": "Some of these results are doubtful; see the notes after them.", "values": {"refractive_index_at_long_wavelengths": 2.14, "electronic_permittivity": 4.6, "refractive_index_at_589_nm": 2.28, "refractive_index_at_589_nm_by_polarisation": {"along a": 2.37, "along b": 2.17, "along c": 2.3}, "birefringence_at_long_wavelengths": 0.153, "birefringence_at_589_nm": 0.197, "abbe_number": null, "onset_of_direct_absorption_at_1_per_μm_eV": 2.3, "onset_above_band_gap_eV": 0.63, "onset_of_direct_absorption_at_10_per_μm_eV": 3.58, "direct_absorption_at_589_nm_per_μm": 0, "efficiency_of_an_ideal_solar_cell_0.5_μm_thick_by_direct_absorption_percent": 11.3}, "structure": {"cell": {"a": 6.833, "b": 7.187, "c": 6.542}, "sites": [["Tl", "4k", 0, 0, 0.2469], ["Sc", "2b", 0.5, 0, 0], ["I", "2c", 0.5, 0, 0.5], ["O", "4g", 0.2076, 0, 0], ["O", "4h", 0.2205, 0, 0.5], ["O", "8n", 0, 0.3267, 0.2838]], "relaxed_in": "r²SCAN", "starting_structure": "a calculated one from the Alexandria database"}, "ground_state": {"method": "r²SCAN", "program": "dft", "energy_above_hull_meV_per_atom": 65, "magnetic_order": "none"}, "notes_on_the_results": {"notes": ["Every transition is moved up by 1.06 eV, which makes the least direct gap 2.02 eV, as in HSE06. The band gap in HSE06 is 1.67 eV, and without phonons nothing is absorbed between the two.", "The transition across r²SCAN's least direct gap, at Γ, is forbidden or nearly so: its Kane energy 2|p|²/m is under 0.01 eV. The first transition at that point whose mean Kane energy is 1 eV or more lies 1.22 eV higher.", "Some polarisation reaches 1 per μm at 2.23 eV, and at 2.50 eV all of them do, a spread of 0.27 eV. By axis, it is first reached at 2.23 eV along a, 2.42 eV along b and 2.50 eV along c.", "Up to 9 eV, the mean ε₂, smoothed by 0.1 eV, has peaks of 3.5 at 5.4 eV, 4.1 at 6.5 eV and 4.6 at 7.2 eV.", "The mean index rises by 0.1102 from 656 to 486 nm, for an Abbe number of 11.7, which doesn't count, since the crystal absorbs at or near those wavelengths.", "Sunlight (AM1.5G) offers 23.3 mA/cm² above the band gap of 1.67 eV, of which a film 500 nm thick on a mirror, with no reflection at its front, absorbs 9.1 by direct transitions. With only the radiative loss of a perfect absorber with that gap, a film's efficiency would be 11.3%. With so indirect a gap a real film also absorbs with a phonon's help, as silicon does, and could be far more efficient. That is as uncertain as the absorption near the edge.", "The shift exceeds the gap that it corrects, so the strength of the absorption near the edge is uncertain. If p, d or f levels of Tl and I form a band edge, spin–orbit coupling mixes them, which can brighten a weak or forbidden transition, though not one that parity forbids, and can shrink the spread between polarisations.", "The remaining notes are on the crystal's structure and ground state.", "The crystal's relaxation began in space group P2/m with 12 atoms in the primitive cell, and ended within 0.03 Å of the higher symmetry of space group Cmmm.", "At its size, the gap in r²SCAN is typically 20 to 40% too narrow, by our tests, and can be under half the real one."]}, "run_times": {"this_property": ["HSE06 single point with band energies (12 atoms, 108 k-points, bands at 6 k-points): 26 s on 16 vCPUs (Intel Xeon).", "r²SCAN single point with independent-particle optics (12 atoms, 200 k-points, 100-point k-mesh for the optics, 92 bands, k·p interpolation between the k-points): 43 s on 4 vCPUs (Intel Xeon).", "r²SCAN single point with independent-particle optics (12 atoms, 200 k-points, 1 k-point for the optics, 21 empty bands): 21 s on 4 vCPUs (Intel Xeon).", "Together these used 11 vCPU-minutes."]}}